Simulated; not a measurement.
{"material": "amorphous Ge₃₇Ga₁₄Te₄₉", "family": "infrared chalcogenide glasses", "design": {"base": "Te", "second": "Ge", "second_percent": 37, "third": "Ga", "third_percent": 14, "fourth": null, "fourth_percent": 0}, "nominal_atomic_percent": {"Ga": 14.0, "Ge": 37.0, "Te": 49.0}, "method": "One cell of this glass, which learned potentials quenched from the melt and DFT then relaxed. One cell's values scatter about the glass's. The melts were cooled under a load, which was chosen to bring six trial glasses near their measured densities. So fast a quench leaves more disorder than a real glass has, and the composition may really crystallise or unmix. VASP then calculated the cells in r²SCAN+rVV10 at one k-point, without spin. A cell counts as relaxed if no force is over 0.15 eV/Å. A learned potential proposes how the ions follow a strain or a field, and directions in which it slides are pinned. That can leave one cell's modulus a fifth too high. The moduli are Voigt's averages, an upper bound. Neighbours are counted within 0.4 Å of the sum of their covalent radii but not across four-membered rings, and their means are over the atoms. The mean bond length averages each kind of bond's median. The formation energy is from the elements' crystals and molecules, whose runs had their own cutoff and k-meshes, with no correction. The electrons' responses are plain r²SCAN's. The spectrum is of independent electrons on a finer mesh, with the empty bands raised by HSE06's shift. Tauc's line is fitted where α is 100,000 to 400,000 per cm. The index is at 1550 nm, from that spectrum alone. The index leaves out the defects' absorption, below the Tauc gap or under 0.25 eV in r²SCAN. A nearly gapless cell's index can be a fifth from the others'.", "check_against_measurements": {"summary": "Against measurements on chalcogenide films and glasses, this method's mean error, and its root-mean-square error in a change, were: density 3% low and 4% (32 cases, and 1 with no value); Young's modulus 14% low and 20% (32 cases); index 7% high and 11% (18 cases); dielectric constant κ 4% high and 24% (8 cases, and 2 with no value); Tauc gap 22% low and 29% (27 cases). Over amorphous materials of all sorts, they were 1% high and 2% for 50 bond lengths, and 1% high and 13% for 53 coordination numbers. Between like materials the Tauc gap did no better than predicting no change. There were too few cases to judge dielectric constant κ. No formation energy or thermal conductivity was compared.", "properties": {"density": {"bar": "met", "least_change_taken_as_resolved": "10%"}, "Young's modulus": {"bar": "missed, with an error in a change of 20%, against a bar of 13% and 44% for predicting no change", "least_change_taken_as_resolved": "22%"}, "refractive index": {"bar": "missed, with an error in a change of 11%, against a bar of 3.5% and 22% for predicting no change", "least_change_taken_as_resolved": "13%"}, "mean bond length": {"bar": "missed, with an error in a change of 2.7% among films, against a bar of 2% and 22% for predicting no change", "least_change_taken_as_resolved": "4%"}, "mean coordination number": {"bar": "missed, with an error in a change of 13% (15% among films), against a bar of 10% and 69% for predicting no change", "least_change_taken_as_resolved": "17%"}}, "failed": {"Tauc gap, between like materials": "an error in a change of 29%, against a bar of 9% and 24% for predicting no change"}}, "atoms_in_the_cell": {"Ga": 14, "Ge": 37, "Te": 49}, "density_g_per_cm3": 5.368, "youngs_modulus_gpa": 28.858, "mean_coordination": 3.12, "mean_bond_length_angstrom": 2.654, "formation_energy_ev_per_atom": -0.045, "refractive_index": 4.188, "tauc_gap_ev": 0.458, "bulk_modulus_gpa": 22.845, "shear_modulus_gpa": 11.19, "hse06_gap_between_levels_at_gamma_ev": 0.592, "failures": ["It gave no response to a field. Its ε∞ was very uneven or far too large, as a level in the gap can make it, and is left out."], "structure_from_the_learned_potential": {"cubic_cell_side_angstrom": 14.543, "positions_angstrom": {"Ga": [[14.185, 10.458, 9.565], [7.255, 10.777, 9.223], [5.789, 6.934, 9.748], [2.108, 1.152, 9.372], [4.07, 8.556, 1.809], [13.848, 3.854, 8.971], [0.287, 10.68, 2.085], [10.345, 3.917, 0.177], [0.404, 9.339, 13.254], [0.06, 13.665, 12.081], [3.192, 9.432, 7.464], [2.064, 2.875, 1.01], [4.713, 9.455, 12.583], [2.596, 5.198, 8.538]], "Ge": [[8.861, 12.615, 1.38], [8.756, 2.277, 7.576], [6.165, 3.364, 2.89], [11.972, 10.498, 12.374], [10.359, 11.131, 2.624], [1.995, 7.136, 1.826], [9.638, 3.618, 9.531], [13.099, 6.198, 0.666], [14.271, 0.142, 2.214], [11.752, 12.573, 4.048], [7.326, 12.919, 7.973], [8.933, 0.605, 1.328], [5.762, 5.976, 13.262], [10.774, 6.442, 3.863], [6.558, 1.644, 6.236], [9.814, 9.551, 13.328], [5.181, 2.063, 0.919], [13.474, 4.263, 2.144], [12.251, 7.842, 2.236], [6.768, 6.075, 3.475], [2.815, 0.996, 4.621], [6.491, 10.689, 4.43], [3.647, 12.462, 9.959], [8.452, 7.081, 7.44], [10.884, 10.624, 7.357], [10.871, 12.929, 6.368], [11.557, 0.205, 8.154], [11.337, 9.731, 0.901], [7.382, 3.77, 10.754], [5.38, 14.381, 7.512], [3.234, 13.624, 6.375], [8.72, 9.7, 3.781], [0.159, 4.375, 4.342], [14.307, 7.284, 8.286], [2.609, 10.461, 13.333], [7.989, 2.55, 12.997], [13.4, 10.787, 0.06]], "Te": [[0.636, 1.578, 11.467], [8.941, 0.091, 9.269], [2.193, 9.979, 9.831], [9.742, 9.936, 9.652], [3.873, 7.229, 11.509], [12.753, 12.45, 10.573], [0.888, 6.739, 14.026], [4.436, 3.029, 5.367], [3.764, 3.391, 13.674], [6.083, 8.423, 0.066], [13.362, 8.516, 11.257], [8.369, 12.836, 5.575], [2.598, 12.95, 12.464], [6.4, 11.861, 1.974], [11.589, 0.36, 2.886], [3.173, 11.157, 5.451], [10.84, 1.816, 6.107], [10.401, 1.488, 13.612], [7.609, 1.33, 3.813], [5.077, 8.185, 4.181], [3.114, 0.545, 1.935], [9.214, 12.154, 13.399], [5.832, 8.901, 7.917], [13.27, 13.392, 14.308], [14.122, 2.471, 0.37], [1.246, 13.595, 8.067], [5.964, 11.45, 11.424], [10.622, 6.019, 8.82], [6.626, 0.448, 13.956], [4.699, 0.856, 9.831], [8.141, 5.148, 5.613], [1.461, 3.004, 7.59], [7.722, 4.313, 0.48], [2.474, 4.76, 2.937], [2.016, 7.108, 6.687], [0.13, 8.303, 3.366], [13.44, 9.909, 7.152], [10.964, 3.851, 2.723], [12.727, 5.356, 6.972], [0.825, 5.425, 10.474], [10.094, 8.622, 5.813], [5.141, 4.775, 8.501], [11.492, 5.715, 13.258], [11.977, 2.544, 10.292], [0.213, 1.681, 4.594], [8.85, 7.476, 2.255], [7.854, 6.422, 11.376], [2.888, 10.948, 1.41], [14.362, 12.292, 4.118]]}}, "structure_relaxed_by_dft": {"cubic_cell_side_angstrom": 14.529, "positions_angstrom": {"Ga": [[14.202, 10.464, 9.589], [7.216, 10.844, 9.316], [5.787, 6.915, 9.752], [2.025, 1.08, 9.41], [4.048, 8.554, 1.907], [13.873, 3.856, 8.984], [0.362, 10.705, 2.377], [10.362, 3.871, 0.081], [0.221, 9.436, 13.278], [0.122, 13.679, 12.09], [3.198, 9.405, 7.513], [2.074, 2.872, 0.864], [4.626, 9.41, 12.647], [2.612, 5.125, 8.564]], "Ge": [[8.879, 12.635, 1.495], [8.656, 2.357, 7.56], [6.168, 3.318, 2.872], [11.311, 10.76, 11.896], [10.393, 11.092, 2.635], [1.966, 7.184, 1.831], [9.67, 3.606, 9.518], [13.068, 6.211, 0.622], [14.247, 0.098, 1.945], [11.802, 12.569, 4.039], [7.312, 12.948, 8.023], [9.158, 0.629, 1.449], [5.744, 5.909, 13.196], [10.802, 6.403, 3.766], [6.464, 1.64, 6.236], [9.723, 9.412, 13.451], [5.215, 2.098, 0.784], [13.471, 4.278, 2.111], [12.209, 7.872, 2.168], [6.723, 6.014, 3.512], [2.931, 0.937, 4.52], [6.494, 10.603, 4.533], [3.693, 12.408, 9.984], [8.529, 7.124, 7.331], [11.013, 10.599, 7.355], [10.905, 12.906, 6.345], [11.551, 0.303, 7.958], [11.368, 9.779, 0.831], [7.434, 3.799, 10.751], [5.307, 14.319, 7.466], [3.076, 13.593, 6.425], [8.769, 9.646, 3.853], [0.221, 4.408, 4.286], [14.405, 7.337, 8.466], [2.507, 10.432, 13.36], [8.006, 2.442, 12.922], [13.534, 10.735, 0.389]], "Te": [[0.677, 1.641, 11.566], [9.022, 0.097, 9.23], [2.199, 9.916, 9.889], [9.765, 9.886, 9.652], [3.856, 7.183, 11.508], [13.13, 12.762, 10.14], [0.871, 6.853, 14.005], [4.404, 3.095, 5.276], [3.769, 3.533, 13.525], [5.993, 8.33, 0.131], [13.163, 8.695, 11.279], [8.385, 12.683, 5.648], [2.628, 12.937, 12.505], [6.437, 11.795, 2.086], [11.643, 0.418, 2.873], [3.161, 11.093, 5.489], [10.675, 1.958, 5.986], [10.444, 1.419, 13.54], [7.412, 1.128, 3.83], [5.043, 8.125, 4.28], [3.157, 0.557, 1.796], [9.006, 12.045, 13.496], [5.86, 8.933, 7.961], [13.063, 13.195, 14.115], [14.057, 2.475, 0.318], [0.981, 13.551, 8.162], [5.911, 11.438, 11.521], [10.606, 6.051, 8.903], [6.589, 0.395, 13.827], [4.65, 0.836, 9.799], [8.226, 5.12, 5.577], [1.457, 2.932, 7.576], [7.745, 4.244, 0.399], [2.489, 4.743, 2.786], [2.056, 7.054, 6.727], [0.057, 8.223, 3.462], [13.555, 9.839, 7.151], [10.944, 3.855, 2.64], [12.746, 5.477, 7.103], [0.869, 5.363, 10.532], [10.317, 8.567, 5.776], [5.167, 4.713, 8.547], [11.425, 5.772, 13.217], [11.994, 2.546, 10.308], [0.323, 1.677, 4.404], [8.78, 7.452, 2.27], [7.921, 6.485, 11.322], [2.901, 10.956, 1.515], [14.413, 12.403, 4.286]]}}, "run_times": ["melt and quench on a learned NEP in LAMMPS, and an anneal on PET-MAD-S 1.6, 6 runs (100 atoms): 1,025 to 1,265 s each on 4 vCPUs (AMD EPYC).", "r²SCAN+rVV10 relaxation in VASP, 6 runs (100 atoms): 385 to 1,334 s each on 16 vCPUs (AMD EPYC).", "r²SCAN response to a field in VASP, 4 runs (100 atoms): 2,821 to 4,519 s each on 16 vCPUs (AMD EPYC, Intel Xeon).", "r²SCAN+rVV10 force constants in VASP, 3 runs (100 atoms): 419 to 1,071 s each on 16 vCPUs (AMD EPYC, Intel Xeon).", "r²SCAN+rVV10 elastic constants in VASP, 6 runs (100 atoms): 678 to 1,148 s each on 16 vCPUs (AMD EPYC, Intel Xeon).", "HSE06 levels in VASP, 4 runs (100 atoms): 185 to 253 s each on 16 vCPUs (AMD EPYC, Intel Xeon).", "r²SCAN optical spectrum in VASP, 4 runs (100 atoms): 449 to 793 s each on 16 vCPUs (AMD EPYC, Intel Xeon)."]}